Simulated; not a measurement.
{"material": "amorphous Zr₀.₉Sr₀.₁O₁.₉ on monolayer MoTe₂", "family": "amorphous insulators on monolayer channels", "design": {"channel": "MoTe2", "host": "Zr", "guest": "Sr", "share": 0.1, "nitrogen": 0}, "what": "one periodic stack of amorphous Zr₀.₉Sr₀.₁O₁.₉ and monolayer MoTe₂, with two interfaces", "formula": "Mo12Sr5Zr42H8O93Te24", "method": "A stack is periodic, with one perfect trigonal prismatic sheet of 12 formula units between the two faces of a film of the insulator. The film was melted and quenched alone by the learned potential PET-MAD, with every mass set to 25 u, and four hydrogens on each face, which extra anions balance (two H₂O in an oxide). Restraints kept it within 21 Å, the anions apart, and each hydrogen on an anion near its face. That potential, with D3's dispersion, laid the sheet on the film and set the stack's height. Then r²SCAN+rVV10 relaxed its atoms for up to about eight steps at Γ, and r²SCAN at one other k-point lined up the sheet and the film's middle by the potentials at their atoms. The insulator's edges are medians over 6 cells of the glass alone, which PET-MAD quenched and r²SCAN relaxed. They are from PBE0 with 1/ε∞ of exact exchange, in one snapshot of PET-MAD's zero-point and 300 K vibrations. The sheet is cut from the 2H crystal, as r²SCAN+rVV10 relaxes that. Its edges are the free sheet's in HSE06, each moved as spin–orbit coupling moves r²SCAN's. The code is our DFT code, but for the crystal, the spin–orbit shifts and the glass's ε∞, which are VASP's.", "check_against_measurements": {"summary": "This method failed its check, against 20 barriers for holes by photoemission on MoS₂ and WS₂ of one or more layers. A change of insulator was 1.31 eV off (root mean square), where 0.5 was allowed and predicting no change gives 1.28. The values were 1.0 eV off, and the worst, one each of TiO₂ and ZnO, 2.5 eV. Three changes of channel on silica were 0.95 eV off, against 0.57. Six conduction edges by internal photoemission were from 0.4 eV too low to 1.4 eV too high. These figures are from before hydrogen was tethered to the anions in the melt. The channel's gap, which the barrier for electrons subtracts, is unchecked, as are the density, the permittivity and the bonds.", "properties": {}}, "caveats": ["The barriers rest on the dipoles of the film's faces, which the potential and the assumed amount of hydrogen set, and the standard errors leave that out. The potential feels no long-range field, and nothing keeps a film unpolarised. So a stack's barriers are for the film's middle, between faces whose own can differ by 2 eV. An insulator that is grown on a sheet may meet it quite differently, and its screening of the sheet's gap isn't included.", "A stack has a gap if r²SCAN gives it over 0.3 eV at its one k-point. The others are averaged in, and the mean is unsound if they are the majority.", "By our own rule, a cell is partly crystallised if its cations' strongest Bragg peak is over half a perfect crystal's. Glassy ones have 0.15 to 0.4 of it, and some lie between.", "The hybrid's gaps of these glasses can miss those of real films by about 2 eV either way. Silica's is 9.9 eV against a measured 8.9 (Afanas'ev and Stesmans, 2000).", "The quick quench leaves defects in some films, such as molecules of water, or silicon with under four anions."], "this_stack": {"electron_barrier_ev": 1.561, "hole_barrier_ev": 2.639, "r2scan_gap_at_one_k_point_ev": 1.508}, "mean_of_all_stacks": {"electron_barrier_ev": 1.732, "hole_barrier_ev": 2.469, "percent_with_a_gap": 100.0}, "partly_crystallised": false, "strongest_bragg_peak_of_the_cations": 0.215, "closest_pair_across_without_hydrogen": {"atoms": "Te–O", "angstrom": 3.09}, "hydrogens_on_no_anion": 0, "oxygens_with_two_or_more_hydrogens": 0, "quench_ps": 14.7, "structure_from_learned_potential": {"lattice_angstrom": [[12.271, 0.0, 0.0], [-6.135, 10.627, 0.0], [0.0, 0.0, 24.063]], "sites_fractional": [["Mo", 0.1949, 0.6947, 0.0624], ["Te", 0.8609, 0.3593, 0.9852], ["Te", 0.8651, 0.3589, 0.1308], ["Mo", 0.3619, 0.0272, 0.0629], ["Te", 0.0291, 0.6956, 0.9867], ["Te", 0.026, 0.6912, 0.1364], ["Mo", 0.195, 0.192, 0.0621], ["Te", 0.8617, 0.8585, 0.9876], ["Te", 0.8631, 0.8614, 0.1375], ["Mo", 0.3638, 0.5272, 0.0631], ["Te", 0.0277, 0.1888, 0.9859], ["Te", 0.0285, 0.1947, 0.1352], ["Mo", 0.5283, 0.8611, 0.0641], ["Te", 0.2008, 0.5317, 0.9881], ["Te", 0.1933, 0.5247, 0.1358], ["Mo", 0.5295, 0.3593, 0.0628], ["Te", 0.1957, 0.0258, 0.9873], ["Te", 0.1948, 0.0268, 0.1376], ["Mo", 0.697, 0.6939, 0.0636], ["Te", 0.3639, 0.36, 0.9889], ["Te", 0.3613, 0.3582, 0.1373], ["Mo", 0.8613, 0.0257, 0.062], ["Te", 0.532, 0.6973, 0.9902], ["Te", 0.5291, 0.6932, 0.138], ["Mo", 0.6933, 0.1911, 0.0602], ["Te", 0.363, 0.8615, 0.9883], ["Te", 0.3599, 0.8596, 0.1378], ["Mo", 0.8617, 0.5276, 0.0601], ["Te", 0.526, 0.1923, 0.9868], ["Te", 0.5309, 0.1933, 0.1372], ["Mo", 0.0289, 0.8606, 0.0626], ["Te", 0.6928, 0.5266, 0.987], ["Te", 0.6974, 0.5255, 0.137], ["Mo", 0.0315, 0.3594, 0.0584], ["Te", 0.6927, 0.0229, 0.9874], ["Te", 0.6965, 0.029, 0.1372], ["O", 0.1124, 0.9232, 0.7097], ["Zr", 0.1443, 0.1687, 0.457], ["Zr", 0.0018, 0.5275, 0.789], ["O", 0.528, 0.4434, 0.8155], ["Zr", 0.1979, 0.09, 0.5846], ["Zr", 0.6994, 0.1726, 0.7946], ["Zr", 0.4798, 0.2717, 0.796], ["O", 0.8816, 0.9774, 0.6093], ["Sr", 0.7307, 0.5307, 0.7123], ["O", 0.122, 0.1334, 0.7738], ["O", 0.8259, 0.417, 0.6504], ["O", 0.1208, 0.4497, 0.8002], ["O", 0.7887, 0.5421, 0.5672], ["O", 0.8402, 0.4767, 0.3924], ["O", 0.647, 0.5629, 0.3848], ["Zr", 0.4657, 0.2435, 0.6551], ["O", 0.1655, 0.8958, 0.4803], ["Sr", 0.3469, 0.0005, 0.4079], ["O", 0.3483, 0.0705, 0.6022], ["O", 0.8418, 0.7977, 0.3352], ["O", 0.2958, 0.5721, 0.6478], ["O", 0.0111, 0.6896, 0.5334], ["O", 0.6106, 0.2431, 0.8328], ["O", 0.0804, 0.0474, 0.2923], ["Zr", 0.4829, 0.3138, 0.5034], ["O", 0.7556, 0.9945, 0.5297], ["O", 0.7441, 0.7041, 0.846], ["O", 0.5975, 0.2758, 0.3768], ["O", 0.5655, 0.3147, 0.5823], ["Zr", 0.9079, 0.7579, 0.8082], ["O", 0.4668, 0.1354, 0.4888], ["O", 0.0551, 0.8945, 0.5868], ["O", 0.7177, 0.9594, 0.678], ["O", 0.6874, 0.3707, 0.4904], ["Sr", 0.628, 0.7065, 0.4442], ["Zr", 0.9455, 0.9748, 0.3515], ["O", 0.2304, 0.3633, 0.4658], ["O", 0.0895, 0.0876, 0.6494], ["Zr", 0.1902, 0.733, 0.5006], ["O", 0.4388, 0.9092, 0.3326], ["O", 0.4286, 0.5723, 0.8864], ["O", 0.4455, 0.3481, 0.4286], ["Zr", 0.5804, 0.0055, 0.6814], ["Sr", 0.3134, 0.4484, 0.5596], ["Zr", 0.739, 0.3188, 0.578], ["O", 0.7325, 0.1727, 0.7123], ["O", 0.3379, 0.1775, 0.728], ["O", 0.1012, 0.2218, 0.3712], ["O", 0.5284, 0.4967, 0.5233], ["O", 0.2813, 0.9055, 0.7741], ["Zr", 0.202, 0.4962, 0.7227], ["O", 0.8366, 0.5439, 0.8138], ["Zr", 0.6933, 0.8249, 0.7324], ["Zr", 0.4707, 0.5834, 0.6788], ["O", 0.3136, 0.2623, 0.6278], ["O", 0.5688, 0.1404, 0.6346], ["O", 0.9275, 0.4482, 0.5478], ["O", 0.2014, 0.5788, 0.5284], ["O", 0.5611, 0.0231, 0.4263], ["O", 0.8519, 0.225, 0.6087], ["Zr", 0.9543, 0.8816, 0.6569], ["O", 0.2391, 0.1212, 0.3949], ["O", 0.9942, 0.964, 0.4295], ["O", 0.5514, 0.4859, 0.6473], ["Zr", 0.66, 0.5961, 0.5796], ["Zr", 0.6921, 0.8665, 0.5918], ["O", 0.0647, 0.2979, 0.706], ["Zr", 0.0476, 0.5463, 0.3665], ["O", 0.7516, 0.1926, 0.3788], ["O", 0.4975, 0.7684, 0.6983], ["Zr", 0.9015, 0.3058, 0.6842], ["O", 0.6029, 0.6314, 0.7404], ["O", 0.0061, 0.6689, 0.3337], ["O", 0.404, 0.6088, 0.4201], ["Zr", 0.9979, 0.8565, 0.5007], ["O", 0.3453, 0.8491, 0.5485], ["O", 0.9803, 0.1848, 0.4684], ["O", 0.8741, 0.692, 0.4471], ["O", 0.869, 0.8441, 0.7446], ["O", 0.0993, 0.5946, 0.865], ["Zr", 0.7574, 0.3304, 0.3243], ["O", 0.1644, 0.7061, 0.6297], ["Zr", 0.9214, 0.1226, 0.5565], ["Zr", 0.0528, 0.4063, 0.501], ["O", 0.867, 0.3082, 0.4625], ["Zr", 0.2708, 0.5614, 0.8559], ["O", 0.0878, 0.416, 0.4138], ["Zr", 0.5563, 0.6193, 0.8277], ["O", 0.9444, 0.3721, 0.3304], ["O", 0.6539, 0.1406, 0.2873], ["Zr", 0.626, 0.0016, 0.3538], ["O", 0.0163, 0.6935, 0.7629], ["O", 0.2261, 0.6745, 0.7468], ["O", 0.0296, 0.4948, 0.7029], ["O", 0.7832, 0.0872, 0.8364], ["O", 0.5807, 0.3102, 0.721], ["O", 0.3736, 0.8816, 0.6769], ["O", 0.582, 0.826, 0.3738], ["O", 0.3195, 0.4172, 0.7108], ["O", 0.3341, 0.1428, 0.8398], ["O", 0.7043, 0.4781, 0.302], ["O", 0.2335, 0.5872, 0.3437], ["O", 0.37, 0.597, 0.7815], ["O", 0.8036, 0.3863, 0.2441], ["O", 0.3494, 0.3882, 0.3341], ["O", 0.7386, 0.7529, 0.6488], ["O", 0.4098, 0.2276, 0.2956], ["O", 0.3548, 0.7541, 0.8548], ["O", 0.742, 0.7598, 0.5362], ["Sr", 0.0177, 0.2244, 0.8222], ["O", 0.079, 0.3104, 0.5606], ["Zr", 0.2672, 0.4505, 0.3919], ["O", 0.2885, 0.7813, 0.4288], ["O", 0.2903, 0.2129, 0.518], ["Zr", 0.478, 0.0405, 0.5602], ["O", 0.8737, 0.3345, 0.7834], ["Zr", 0.197, 0.2249, 0.7031], ["Zr", 0.8678, 0.5311, 0.4806], ["Zr", 0.9339, 0.2364, 0.394], ["Zr", 0.3875, 0.7469, 0.3741], ["O", 0.1927, 0.3661, 0.88], ["O", 0.5985, 0.8102, 0.8024], ["Zr", 0.5264, 0.3928, 0.3574], ["Zr", 0.8353, 0.6403, 0.3609], ["Zr", 0.9748, 0.5963, 0.6118], ["Zr", 0.6644, 0.2071, 0.4506], ["Zr", 0.23, 0.1908, 0.3245], ["Zr", 0.1752, 0.8, 0.7089], ["O", 0.0535, 0.8977, 0.8408], ["O", 0.0463, 0.583, 0.4504], ["Zr", 0.2024, 0.0193, 0.791], ["O", 0.5122, 0.6749, 0.5978], ["O", 0.549, 0.9968, 0.7666], ["O", 0.9314, 0.6967, 0.6596], ["O", 0.0538, 0.057, 0.526], ["Zr", 0.3628, 0.7547, 0.6201], ["O", 0.5452, 0.9188, 0.6008], ["O", 0.835, 0.0509, 0.3551], ["O", 0.6625, 0.1555, 0.5336], ["Zr", 0.4081, 0.8027, 0.7791], ["H", 0.7282, 0.4812, 0.2632], ["H", 0.8813, 0.3893, 0.235], ["H", 0.6365, 0.1291, 0.2481], ["H", 0.4434, 0.1744, 0.2851], ["H", 0.7681, 0.4865, 0.8374], ["H", 0.2537, 0.3507, 0.8981], ["H", 0.1301, 0.6812, 0.8751], ["H", 0.7295, 0.9976, 0.8425]]}, "structure_after_r2scan": {"lattice_angstrom": [[12.271, 0.0, 0.0], [-6.135, 10.627, 0.0], [0.0, 0.0, 24.063]], "sites_fractional": [["Mo", 0.2505, 0.7202, 0.0649], ["Te", 0.9173, 0.3826, 0.9885], ["Te", 0.9227, 0.3843, 0.1349], ["Mo", 0.4167, 0.0507, 0.0644], ["Te", 0.085, 0.7216, 0.9902], ["Te", 0.0831, 0.7172, 0.1399], ["Mo", 0.2505, 0.2163, 0.0644], ["Te", 0.9169, 0.8841, 0.9905], ["Te", 0.9168, 0.8831, 0.141], ["Mo", 0.4203, 0.5525, 0.0639], ["Te", 0.0803, 0.2103, 0.99], ["Te", 0.0853, 0.2177, 0.1396], ["Mo", 0.5834, 0.8834, 0.0657], ["Te", 0.2526, 0.5548, 0.9913], ["Te", 0.2515, 0.5506, 0.1381], ["Mo", 0.5847, 0.3833, 0.0641], ["Te", 0.25, 0.0499, 0.9892], ["Te", 0.2515, 0.0517, 0.1399], ["Mo", 0.7514, 0.7177, 0.0652], ["Te", 0.4178, 0.3839, 0.9894], ["Te", 0.4184, 0.3845, 0.1387], ["Mo", 0.9158, 0.0488, 0.0663], ["Te", 0.5873, 0.7202, 0.99], ["Te", 0.5842, 0.7167, 0.1401], ["Mo", 0.7495, 0.216, 0.064], ["Te", 0.4185, 0.8851, 0.9897], ["Te", 0.4166, 0.8848, 0.14], ["Mo", 0.9188, 0.552, 0.0635], ["Te", 0.5831, 0.2162, 0.9889], ["Te", 0.5832, 0.2164, 0.1387], ["Mo", 0.084, 0.8854, 0.0656], ["Te", 0.751, 0.5515, 0.9892], ["Te", 0.7518, 0.5499, 0.1387], ["Mo", 0.0865, 0.3819, 0.0625], ["Te", 0.7497, 0.0482, 0.9906], ["Te", 0.7494, 0.0511, 0.1404], ["O", 0.0989, 0.9156, 0.7083], ["Zr", 0.1289, 0.1637, 0.4567], ["Zr", 0.9917, 0.5231, 0.7895], ["O", 0.5175, 0.4403, 0.8164], ["Zr", 0.1837, 0.0842, 0.5836], ["Zr", 0.69, 0.1669, 0.7946], ["Zr", 0.4683, 0.2695, 0.795], ["O", 0.8684, 0.9708, 0.6088], ["Sr", 0.7199, 0.5268, 0.7122], ["O", 0.1101, 0.1305, 0.7727], ["O", 0.814, 0.4112, 0.6505], ["O", 0.1117, 0.4459, 0.8008], ["O", 0.7732, 0.5315, 0.5664], ["O", 0.8246, 0.4687, 0.3914], ["O", 0.6293, 0.5522, 0.3845], ["Zr", 0.451, 0.2377, 0.6541], ["O", 0.149, 0.887, 0.4787], ["Sr", 0.3322, 0.9957, 0.4074], ["O", 0.3335, 0.0638, 0.6007], ["O", 0.8192, 0.7866, 0.3368], ["O", 0.2851, 0.5687, 0.648], ["O", 0.997, 0.6818, 0.5332], ["O", 0.5986, 0.2386, 0.8298], ["O", 0.06, 0.0364, 0.2938], ["Zr", 0.4691, 0.3084, 0.5025], ["O", 0.7412, 0.9882, 0.5294], ["O", 0.7357, 0.7028, 0.8438], ["O", 0.5806, 0.2676, 0.3758], ["O", 0.5512, 0.3086, 0.5816], ["Zr", 0.8998, 0.7546, 0.8069], ["O", 0.4523, 0.1297, 0.4882], ["O", 0.0412, 0.8889, 0.5853], ["O", 0.7077, 0.956, 0.6776], ["O", 0.6708, 0.3649, 0.4886], ["Sr", 0.611, 0.6965, 0.4437], ["Zr", 0.9248, 0.9638, 0.3519], ["O", 0.2132, 0.3587, 0.4659], ["O", 0.0767, 0.0802, 0.6493], ["Zr", 0.1761, 0.7271, 0.4995], ["O", 0.4241, 0.902, 0.3319], ["O", 0.4263, 0.5821, 0.887], ["O", 0.4277, 0.3398, 0.4279], ["Zr", 0.5693, 0.001, 0.6806], ["Sr", 0.2999, 0.4441, 0.5594], ["Zr", 0.725, 0.3134, 0.5786], ["O", 0.7202, 0.1682, 0.7121], ["O", 0.3246, 0.1716, 0.7267], ["O", 0.0854, 0.217, 0.3714], ["O", 0.5158, 0.4918, 0.5225], ["O", 0.2714, 0.9032, 0.7725], ["Zr", 0.1922, 0.4922, 0.7233], ["O", 0.8262, 0.5402, 0.8132], ["Zr", 0.6822, 0.8206, 0.7314], ["Zr", 0.4597, 0.5793, 0.6783], ["O", 0.2993, 0.2572, 0.6266], ["O", 0.5551, 0.1353, 0.6341], ["O", 0.914, 0.4412, 0.5475], ["O", 0.1866, 0.5719, 0.5277], ["O", 0.5457, 0.017, 0.4266], ["O", 0.8384, 0.2184, 0.6092], ["Zr", 0.9423, 0.8755, 0.6561], ["O", 0.2204, 0.1137, 0.395], ["O", 0.9761, 0.9558, 0.4298], ["O", 0.5391, 0.4822, 0.6461], ["Zr", 0.6486, 0.5907, 0.5788], ["Zr", 0.6787, 0.8604, 0.5911], ["O", 0.0549, 0.2948, 0.7048], ["Zr", 0.0306, 0.5391, 0.365], ["O", 0.7357, 0.1862, 0.3788], ["O", 0.4887, 0.7656, 0.6971], ["Zr", 0.8901, 0.3013, 0.6848], ["O", 0.591, 0.6268, 0.7397], ["O", 0.9882, 0.6607, 0.3326], ["O", 0.3877, 0.601, 0.4191], ["Zr", 0.981, 0.8482, 0.4997], ["O", 0.3326, 0.8432, 0.5472], ["O", 0.9649, 0.1816, 0.4686], ["O", 0.8584, 0.6821, 0.4466], ["O", 0.8564, 0.8351, 0.7421], ["O", 0.0886, 0.5872, 0.866], ["Zr", 0.7395, 0.3202, 0.3226], ["O", 0.1524, 0.7011, 0.6293], ["Zr", 0.9071, 0.1166, 0.5568], ["Zr", 0.0397, 0.3989, 0.5003], ["O", 0.8535, 0.3073, 0.4616], ["Zr", 0.2636, 0.5612, 0.8569], ["O", 0.0714, 0.4099, 0.4126], ["Zr", 0.548, 0.6175, 0.8276], ["O", 0.9268, 0.3639, 0.3292], ["O", 0.6399, 0.1295, 0.2871], ["Zr", 0.6113, 0.9946, 0.354], ["O", 0.0065, 0.6885, 0.7622], ["O", 0.2161, 0.6706, 0.7465], ["O", 0.0189, 0.4906, 0.7033], ["O", 0.7779, 0.0825, 0.8343], ["O", 0.5668, 0.3082, 0.7191], ["O", 0.3625, 0.8763, 0.6761], ["O", 0.5663, 0.8186, 0.3741], ["O", 0.3097, 0.4135, 0.7109], ["O", 0.3221, 0.1407, 0.8384], ["O", 0.6876, 0.4689, 0.3012], ["O", 0.2166, 0.5794, 0.3428], ["O", 0.3604, 0.5943, 0.7815], ["O", 0.7754, 0.3681, 0.2417], ["O", 0.3314, 0.3796, 0.3336], ["O", 0.7218, 0.745, 0.6478], ["O", 0.3893, 0.2161, 0.2964], ["O", 0.3439, 0.7536, 0.854], ["O", 0.732, 0.7543, 0.5353], ["Sr", 0.0131, 0.2228, 0.826], ["O", 0.0655, 0.3042, 0.5609], ["Zr", 0.2501, 0.4436, 0.3908], ["O", 0.276, 0.7758, 0.4282], ["O", 0.2755, 0.2071, 0.5169], ["Zr", 0.4645, 0.0346, 0.5593], ["O", 0.864, 0.3301, 0.7825], ["Zr", 0.1832, 0.2212, 0.7019], ["Zr", 0.8541, 0.5213, 0.4799], ["Zr", 0.9181, 0.2309, 0.3936], ["Zr", 0.3719, 0.7397, 0.3726], ["O", 0.1964, 0.3686, 0.8799], ["O", 0.5871, 0.8073, 0.8009], ["Zr", 0.5077, 0.3831, 0.3562], ["Zr", 0.8172, 0.6301, 0.3606], ["Zr", 0.9629, 0.5897, 0.6113], ["Zr", 0.6499, 0.2017, 0.4503], ["Zr", 0.2103, 0.1817, 0.324], ["Zr", 0.1664, 0.7959, 0.7084], ["O", 0.0448, 0.8965, 0.8386], ["O", 0.0334, 0.5789, 0.4488], ["Zr", 0.1929, 0.017, 0.7892], ["O", 0.4995, 0.671, 0.5962], ["O", 0.5382, 0.9932, 0.7658], ["O", 0.9158, 0.6894, 0.6576], ["O", 0.0388, 0.0516, 0.5253], ["Zr", 0.3516, 0.75, 0.6193], ["O", 0.5335, 0.9148, 0.6002], ["O", 0.8186, 0.0443, 0.3561], ["O", 0.6495, 0.1512, 0.5331], ["Zr", 0.3994, 0.7996, 0.7791], ["H", 0.7074, 0.4731, 0.2618], ["H", 0.8431, 0.3578, 0.2273], ["H", 0.6191, 0.1176, 0.2481], ["H", 0.4208, 0.1628, 0.2834], ["H", 0.7579, 0.4852, 0.8375], ["H", 0.2616, 0.3563, 0.8958], ["H", 0.1115, 0.6696, 0.8803], ["H", 0.7254, 0.9931, 0.8419]]}, "definitions": "The barrier for holes is the channel's valence edge less the insulator's, and that for electrons is the insulator's conduction edge less the channel's. By our own rule, the glass's valence edge passes over one filled level for every 20 anions, which in oxides usually puts it 0.2 to 0.7 eV under the highest, and with nitrogen can put it further. Its conduction edge passes over up to as many empty levels that are spread over fewer than ten atoms.", "run_times": ["r²SCAN and HSE06 on the channel in our DFT code, 2 runs (3 to 12 atoms): 17 to 235 s each on 16 vCPUs (AMD EPYC, Intel Xeon).", "melt, quench and vibrations of the glass with PET-MAD, 6 runs (99 atoms): 1,407 to 3,397 s each on 4 vCPUs (AMD EPYC).", "r²SCAN relaxation of the glass in our DFT code, 6 runs (99 atoms): 95 to 653 s each on 16 vCPUs (AMD EPYC, Intel Xeon).", "levels of the glass in our DFT code, once with HSE06 and twice with dielectric-dependent PBE0, 6 runs (99 atoms): 239 to 383 s each on 16 vCPUs (AMD EPYC, Intel Xeon).", "melt and quench of the film with PET-MAD, 16 runs (148 atoms): 1,326 to 3,164 s each on 4 vCPUs (AMD EPYC, Intel Xeon).", "relaxation of the sheet on the film with PET-MAD and D3, 16 runs (184 atoms): 489 to 826 s each on 4 vCPUs (AMD EPYC).", "r²SCAN+rVV10 relaxation of the stack in our DFT code, 16 runs (184 atoms): 128 to 544 s each on 16 vCPUs (AMD EPYC, Intel Xeon)."]}